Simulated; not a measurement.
{"formula": "Bi2O2Se", "space_group": "C2/c", "property": "point defect", "of": {"defect": "Se on Bi's site"}, "method": {"name": "r²SCAN+rVV10 supercell at one k-point, searched from several starting structures in PBEsol, corrected for its size, and set against HSE06's band edges", "program": "VASP 6.6.1, with our DFT code for the band edges and the permittivity, and pydefect 0.10.1 for the correction"}, "notes": ["Charges from +1 to −1 were calculated, in a supercell of 50 atoms whose images lie 9.7 Å apart. There, at one mean-value k-point, away from Γ, VASP relaxed eleven defect structures with PBEsol, and then, with r²SCAN+rVV10, the best at each charge that the defect held. A relaxation stops, often at its first step in the second functional, once it is predicted to gain under 4 meV more in the first or 8 meV in the second, and that gain is counted. One that runs out of steps may have up to 50 meV left. The size correction (after Kumagai and Oba) uses a static permittivity of 26 to 99 by axis.", "Only the nearest neighbours are listed, so longer bonds may be left out.", "The remaining notes are on the crystal's structure and ground state.", "Without spin–orbit coupling, the gap in r²SCAN+rVV10 of a compound of Pb, Bi or Po can be far wider than the real one, as it is in PbTe and Bi₂Te₃.", "With spin–orbit coupling a gap in r²SCAN+rVV10 is usually too narrow, so it needn't be nearer the real one than the gap without."], "caution": "Some of these results are doubtful; see the notes after them.", "structure": {"cell": {"a": 9.985, "b": 6.789, "c": 6.963, "beta": 123.51}, "sites": [["Bi", "8f", 0.1355, 0.1845, 0.1679], ["O", "8f", 0.1146, 0.0965, 0.4808], ["Se", "4e", 0, 0.576, 0.25]], "relaxed_in": "r²SCAN+rVV10", "starting_structure": "a calculated one from the Alexandria database"}, "values": {"host_band_gap_eV": 1.61, "stable_charges": [1, -1], "transition_levels": [{"charges": "+1/-1", "above_valence_band_eV": 1.03, "below_conduction_band_eV": 0.58}], "formation_energy_with_fermi_level_at_valence_band_top_eV": {"+1": 0.46, "-1": 2.51}, "formation_energy_with_fermi_level_in_mid_gap_eV": 1.27, "growth_for_these_energies": {"favours_the_defect": "most", "chemical_potentials_from_elements_at_0_K_eV": {"Se": -0.11, "Bi": -0.95}, "in_equilibrium_with": ["the phases into which the crystal would decompose, in its place", "solid Bi₂O₃ from the Materials Project", "solid Bi₂OSe₂ from the Materials Project", "solid Bi₂O₂(SeO₃) from the Materials Project"]}, "opposite_growth": {"chemical_potentials_from_elements_at_0_K_eV": {"Se": -0.74, "Bi": 0.0}, "in_equilibrium_with": ["the phases into which the crystal would decompose, in its place", "elemental Bi", "solid Bi₂O₃ from the Materials Project", "solid Bi₂OSe₂ from the Materials Project"], "adds_to_formation_energy_eV": 1.58}}, "ground_state": {"method": "r²SCAN+rVV10", "program": "our DFT code", "energy_above_hull_meV_per_atom": 127, "magnetic_order": "none"}, "repeats": [{"of": "the study of a defect", "report": ["With r²SCAN+rVV10, our DFT code recomputed the charge states that are stable or nearly so, on VASP's structures, with its own PAW files and elemental energies. The conditions of growth, the permittivity and HSE06's shift of the band edges weren't recomputed. Our DFT code's orbitals weren't examined, so VASP's runs decide which states count, and which of them move with a band edge. VASP's values are in brackets. Counting from the valence-band top, it has (+1/−1) at 1.03 eV (1.03 eV). The defect's formation energy in mid-gap is 1.19 eV (1.27 eV)."], "run_times": {"this_calculation": ["Our DFT code, r²SCAN+rVV10 single point, 3 runs (50 atoms, 1 k-point): from 23 s to 25 s (charged cell) on 4 vCPUs (Intel Xeon), summing to 73 s.", "pydefect, finite-size charge corrections, 2 runs: 2 to 3 s each on 4 vCPUs (AMD EPYC).", "Our DFT code, r²SCAN+rVV10 single point with band energies, 2 runs (10 atoms, 100 k-points): 14 s (bands at 4 k-points) and 17 s (bands at 26 k-points) on 4 vCPUs (Intel Xeon).", "Together these used 7.3 vCPU-minutes."]}}], "notes_on_the_results": {"notes": ["Aligned by the mean electrostatic potential, HSE06's valence-band top lies 0.26 eV below r²SCAN+rVV10's, and its conduction-band bottom 0.09 eV above r²SCAN+rVV10's, whose gap is 1.26 eV with the supercell's settings. These values leave out spin–orbit coupling, which narrows the ground state's gap by 0.18 eV. Unless it is said below, a deep level stays put while those edges move, so its depth changes by that edge's shift.", "The level (+1/−1) takes more than one electron at once (negative U), and there the charge 0 lies 0.58 eV higher by a hydrogen-like estimate.", "At a charge of +1, it has 1 O at 1.74 Å and 2 Se at 2.39 Å, where Bi had 4 O at 2.19 to 2.77 Å and 2 Se at 2.93 to 3.17 Å (of which 3 O are now 2.85 to 3.21 Å away), and lies 0.7 Å off the site. At a charge of −1, it has 2 Se at 2.36 Å and 1 O at 2.89 Å, where Bi had 4 O at 2.19 to 2.77 Å and 2 Se at 2.93 to 3.17 Å (of which 3 O are now 2.94 to 3.31 Å away), and lies 1.2 Å off the site.", "These energies put the crystal 56 meV per atom above its competing phases of other formulas, so it is taken as level with them, which narrows the chemical potentials' range or fixes them.", "At a charge of −1 at least one starting structure didn't settle, or rearranged the whole cell, and is left out.", "O₂ is taken as no richer than at 1000 K and 1 bar, and all else is at 0 K. No growth is in equilibrium with so unstable a crystal. Its own atoms' chemical potentials are on average 0.06 eV higher than those that are used, and one element's may be many times that, which would shift the formation energies, but not the levels.", "The remaining notes are on the crystal's structure and ground state.", "The crystal lies 127 meV per atom above another structure of this formula, one from the Materials Project in space group I4/mmm."], "on_the_method": {"known_error": "This sort of defect wasn't checked systematically, but donors' levels deeper than 0.1 eV were 0.4 eV from measured ones on average, and anion vacancies' 0.6 eV; formation energies were 0.5 eV off for Schottky and Frenkel pairs, nearly all in halides, and a like calculation of neutral oxygen vacancies was 0.8 eV off."}}, "run_times": {"this_property": ["Our DFT code, r²SCAN single point, 2 runs (10 atoms): 6 s (48 k-points) and 16 s (6×6×6 k-mesh) on 4 vCPUs (AMD EPYC).", "Our DFT code, r²SCAN single point with band energies, 3 runs (10 atoms, 48 k-points): from 7 s (bands at 48 k-points) to 12 s (bands at 98 k-points) on 4 vCPUs (AMD EPYC), summing to 26 s.", "Our DFT code, HSE06 single point with band energies (10 atoms, 80 k-points, bands at 8 k-points): 2.4 min on 16 vCPUs (AMD EPYC).", "Our DFT code, r²SCAN single point with band energies (10 atoms, 100 k-points, bands at 4 k-points): 19 s on 4 vCPUs (AMD EPYC).", "Our DFT code, r²SCAN DFPT Γ-point phonons, permittivity and Born charges with their ground state (10 atoms, 80 k-points, further k-points of its own for the field's response): 72 s on 16 vCPUs (AMD EPYC).", "pydefect, finite-size charge corrections, 10 runs: 1 to 4 s each on 4 vCPUs, summing to 28 s.", "Its runs, timed or not, include those on the perfect crystal, and any on an element, but not those behind its hull of competing phases."]}}